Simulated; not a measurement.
{"formula": "C12H10BrCuN6", "space_group": "P-1", "property": "refractive index and optical absorption", "method": {"name": "r²SCAN+rVV10 by independent particles, moved to HSE06's gap, without excitons, local fields, phonons or spin–orbit coupling", "program": "dft", "known_error": "In our tests on 54 crystals with direct gaps over 1.2 eV, it missed the refractive index measured below the gap by 3% on average, while Abbe numbers were about a quarter too high, and absorption near the edge was often only half the measured."}, "notes": ["Local fields would lower the index and the absorption most for light polarised perpendicular to its chains.", "The onsets share the error of HSE06's gap. In our tests on 80 compounds of Cu or Ag, HSE06 missed the measured gap by 0.35 eV on average, and was usually too narrow.", "Coordinates of k are in the reciprocal axes of the conventional cell.", "The remaining notes are on the crystal's structure and ground state.", "r²SCAN binds monovalent Cu in halides too weakly against divalent Cu and the metal, by 0.3 to 0.5 eV for each Cu atom in our tests against measurement. So it makes the real CuCl, CuBr and CuI unstable, and halides with less Cu too stable.", "r²SCAN+rVV10 puts Cu's and Ag's filled d levels too high, so such a compound's gap is typically 0.6 to 1.1 eV too narrow, and can close."], "values": {"refractive_index_at_long_wavelengths": 1.93, "electronic_permittivity": 3.71, "refractive_index_at_589_nm": 2.05, "refractive_index_at_589_nm_by_polarisation": {"at 41° from a": 1.74, "at 42° from c": 2.06, "at 45° from b": 2.3}, "birefringence_at_long_wavelengths": 0.434, "birefringence_at_589_nm": 0.553, "abbe_number": null, "onset_of_direct_absorption_at_1_per_μm_eV": 2.52, "onset_above_band_gap_eV": 0.08, "onset_of_direct_absorption_at_10_per_μm_eV": 2.78, "direct_absorption_at_589_nm_per_μm": 0, "efficiency_of_an_ideal_solar_cell_0.5_μm_thick_by_direct_absorption_percent": 12.0}, "structure": {"cell": {"a": 7.326, "b": 9.185, "c": 9.574, "alpha": 97.81, "beta": 105.17, "gamma": 90.77}, "sites": [["Cu", "2i", 0.1399, 0.327, 0.3088], ["C", "2i", 0.1115, 0.6227, 0.2245], ["C", "2i", 0.1257, 0.775, 0.2445], ["C", "2i", 0.1556, 0.8513, 0.3846], ["C", "2i", 0.1554, 0.6173, 0.47], ["C", "2i", 0.1694, 0.7698, 0.4995], ["C", "2i", 0.1864, 0.842, 0.6475], ["C", "2i", 0.2526, 0.1655, 0.0631], ["C", "2i", 0.266, 0.0039, 0.8451], ["C", "2i", 0.3456, 0.1309, 0.9536], ["C", "2i", 0.4439, 0.6602, 0.9329], ["C", "2i", 0.454, 0.3676, 0.1702], ["C", "2i", 0.4991, 0.7782, 0.0447], ["N", "2i", 0.0701, 0.8206, 0.729], ["N", "2i", 0.1181, 0.9234, 0.8512], ["N", "2i", 0.1272, 0.5432, 0.335], ["N", "2i", 0.3153, 0.9536, 0.7196], ["N", "2i", 0.3022, 0.2818, 0.1675], ["N", "2i", 0.4833, 0.9901, 0.6864], ["H", "2i", 0.0885, 0.5597, 0.1163], ["H", "2i", 0.112, 0.8332, 0.1514], ["H", "2i", 0.1652, 0.9709, 0.4043], ["H", "2i", 0.1316, 0.098, 0.0655], ["H", "2i", 0.1707, 0.5514, 0.5578], ["H", "2i", 0.3223, 0.5882, 0.9256], ["H", "2i", 0.4239, 0.7997, 0.1279], ["H", "2i", 0.4578, 0.0756, 0.6258], ["H", "2i", 0.4802, 0.1007, 0.3732], ["H", "2i", 0.4918, 0.4608, 0.2572], ["Br", "2i", 0.3475, 0.2883, 0.5524]], "relaxed_in": "r²SCAN+rVV10", "starting_structure": "a measured one from the Crystallography Open Database"}, "ground_state": {"method": "r²SCAN+rVV10", "program": "dft", "energy_above_hull_meV_per_atom": 255, "magnetic_order": "none"}, "notes_on_the_results": {"notes": ["Every transition is moved up by 1.13 eV, which makes the least direct gap 2.45 eV, as in HSE06. That is also its band gap, to within 0.02 eV.", "The transition across r²SCAN+rVV10's least direct gap, at the zone-boundary point k = (0.5, −0.5, 0), is forbidden or nearly so: its Kane energy 2|p|²/m is under 0.01 eV. The first transition at that point whose mean Kane energy is 1 eV or more lies 2.46 eV higher.", "Some polarisation reaches 1 per μm at 2.49 eV, and at 2.79 eV all of them do, a spread of 0.30 eV. The first polarisation lies at 42° from b and the last at 32° from a, 87° apart.", "Up to 9 eV, the mean ε₂, smoothed by 0.1 eV, has peaks of 1.7 at 3.5 eV, 4.7 at 5.0 eV and 3.2 at 6.7 eV.", "The mean index rises by 0.2288 from 656 to 486 nm, for an Abbe number of 4.6, which doesn't count, since the crystal absorbs at or near those wavelengths.", "Sunlight (AM1.5G) offers 7.0 mA/cm² above the band gap of 2.44 eV, of which a film 500 nm thick on a mirror, with no reflection at its front, absorbs 6.1. With only the radiative loss of a perfect absorber with that gap, a film's efficiency would be 12.0%.", "The remaining notes are on the crystal's structure and ground state.", "Its volume ends 7% smaller than in the measured structure from which it began. The calculation leaves out thermal and zero-point expansion."]}, "run_times": {"this_property": ["HSE06 single point with band energies (60 atoms, 18 k-points, bands at 6 k-points): 41 s on 32 vCPUs (AMD EPYC).", "r²SCAN+rVV10 single point with independent-particle optics (60 atoms, 36 k-points, 261 bands, k·p interpolation between the k-points): 68 s on 16 vCPUs (AMD EPYC).", "r²SCAN+rVV10 single point with independent-particle optics (60 atoms, 36 k-points, 1 k-point for the optics, 72 empty bands): 38 s on 16 vCPUs (AMD EPYC).", "Together these used 50 vCPU-minutes."]}}